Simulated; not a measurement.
{"title": "A matched pair for the selective deposition of Ru: Ru(dmbd)(CO)₃, with no inhibitor, on O-covered Ru and on SiOCH", "precursor": "Ru(dmbd)(CO)₃ [tricarbonyl(2,3-dimethylbutadiene)ruthenium]", "co-reactant": "H₂ [hydrogen]", "series": ["Selective deposition: Ru(dmbd)(CO)₃ [tricarbonyl(2,3-dimethylbutadiene)ruthenium], with no inhibitor, on two surfaces. The first is each member in turn, and the second is methylated amorphous SiO₂ (a model of SiOCH), with 2.8 Si–CH₃ and 1.4 OH per nm²"], "method": "Plane-wave PAW DFT, on periodic slabs. Learned potentials quenched any glass and proposed the poses and paths, and r²SCAN+rVV10 refined the lowest, so it gives the structures, bond lengths and charges. The other functionals' energies are single points on those structures, with hybrids only where the slab has a gap. A lower pose or path may exist, and only a few sorts of first reaction were searched.", "known_errors": "Such calculations failed our test of whether they predict a measured selectivity. A kinetic rule, which we fixed beforehand, turned their energies into a call of growth on one surface, on the other, or with no selectivity. It was right for 22 of 50 published cases (44%), where always saying “no selectivity” is right for 25. Of the 25 selective cases it got 6 and had 3 backwards, and it called 9 of the other 25 selective. Where all the functionals agreed it was right for 19 of 38. On 24 further cases it got 11, as does that same guess. This tests the slabs, the energies and that rule together, and says nothing of any one energy's accuracy. The simpler comparisons of rates that are given here weren't tested themselves, and neither they nor the methods' agreement should be read as a forecast of whether or where a film grows. Each surface is one small, ideal patch, which is taken to stay as it is. A rate is that of the most reactive site that was found, however scarce, so a face with few such sites can seem as reactive as one with many. Steps, grain boundaries, dirt, later reactions, the precursor's decomposition in the gas and the growth of nuclei are left out, so a ratio of first steps' rates isn't a film's selectivity. This method's transition states missed our check against measurements: r²SCAN+rVV10 put 18 of 19, mostly of small molecules on silicon and metals, lower against the gas than experiments do, and was off by 0.38 eV on average (76% of their mean size, or 3.7 decades in a rate at 250 °C), and rev-vdW-DF2 by 0.30 eV (59%). A second check judged r²SCAN+rVV10's mean errors by pass marks that we fixed beforehand. Its measurements are mostly of small molecules, and its desorptions mostly of weakly bound ones, near 200 K. The 55 free-energy barriers to desorption from metals were 22% off, mostly too high, which passes, but is no better than guessing one value for all (rev-vdW-DF2 was 30% off, mostly too low, and misses). Without Au and Ag r²SCAN+rVV10's error is 32%, which would miss. The 31 on bare oxides and graphite were 18% off, which passes (rev-vdW-DF2 was 29% off, and misses). The 20 prefactors of desorption were 1.5 decades off, mostly too high, which only just passes, but is no better than guessing one value for all. The 16 free-energy barriers to a first reaction on metals were 26% off, mostly too low, which misses (rev-vdW-DF2 was 26% off, mostly too low, and misses). The 14 free-energy barriers to a layer's decomposition on metals were 51% off, mostly too high, which misses, and is no better than guessing one value for all (rev-vdW-DF2 was 50% off, and misses). The worst was four times too high, in a perfect layer that left its fragments no free site, and 3 more layers gave no value. The 10 chances that a precursor reacts at a collision were 4.2 decades off, too high in 8, which misses, and is no better than guessing one value for all (rev-vdW-DF2 was 4.0 decades off, too high in 8, and misses). About half of those references are our estimates from the dose that saturates a face, whereas the calculation is for its best site. The 12 chances that H₂ or CH₄ reacts at a collision with a metal were 1.6 decades off, too high in 12, which passes (rev-vdW-DF2 was 1.0 decades off, too high in 10, and passes). The 43 full layers' densities were 27% off, which misses. On metals the outcome was right for 42 of 43 molecules that react on heating, and 18 of 27 that leave whole, which misses. Another 5 of its slowest cases hadn't ended. No rate was checked for a precursor of Mo, Ru or Hf, on a native oxide, or for any precursor on a layer. The SiOCH slab may not be in its lowest form. ", "definitions": "Energies are electronic ones, in eV, with no zero-point term. A binding energy, a top and a reaction energy count from the surface and the molecule apart, and are negative where they lie lower. A reaction's top is its highest saddle, or what stands in for one, and its products may lie higher still. Its barrier is that top above the whole molecule's bound state, as it's given. No barrier was searched between that state and the gas or a path's start, so the desorption barrier is taken as the binding's size. A reaction's values are those of the site where its path was followed, and its product may lie lower at another. A table of the fastest reaction's rates takes each method's own fastest at each temperature. A star marks what is bound to the surface, and ·H a molecule or ligand that has taken up a hydrogen.", "rates": {"about": "Rates are by transition-state theory, from each named method's energies on r²SCAN+rVV10's structures, with a value for each temperature. The spread is the range of the methods' logarithms. rev-vdW-DF2 and optB88-vdW are close kin, so their agreement shows little. Gases are ideal, with their translation, rigid rotation, symmetry number and spin. Calculated vibrations are r²SCAN+rVV10's harmonic ones, of the whole molecule and of the surface's light atoms that it engages. A small imaginary one counts as real, and any under 50 cm⁻¹ is raised to that. Estimated vibrations come from a rule of ours, which turns a gas's rigid motions into soft vibrations and is fitted to calculated ones, so their prefactors are only typical ones. On 919 calculated states, most of them outside that fit, it misses the free energy's thermal part by 12% on average (about 13-fold in a rate at 280 °C), and by far more with bulky ligands, so it's shifted to match a like calculated state where there is one. Where H₂ meets a precursor's fragment, the estimate for a top or an added product is instead the median of the like calculated ones, which misses those by 7% on average. Every site is taken to cover 0.2 nm², to match the calculated one, to ignore its neighbours and to trap each molecule that strikes it while it's empty. Desorption follows from that by detailed balance. “At once” marks a constant over kT/h, about 10¹³ s⁻¹, where this theory fails and no spread is given. A reaction's rate is how fast an unreacted site is converted for good, if that were its only reaction. A product can fall back until its by-product leaves, or until a further step uses it up, which is assumed to take a second. Only the time that a site spends unreacted is counted, so a rate can exceed that step's. An H atom that splits off an arriving molecule on a metal is assumed not to return. The rate includes the wait for a molecule, so it can't exceed the collisions, and methods that all reach that limit may still differ on the barrier. Tunnelling, other conformers and a weakly bound molecule's free gliding are left out, so the spread isn't the whole error. These are single steps on an ideal face, and not rates of growth.", "celsius": [150, 250, 350], "pressures_Pa": {"precursor": 10, "co-reactant": 100}}, "surfaces": {"O-covered Ru": {"is": "Ru(0001), with a quarter layer of O in hcp hollows (2×2)", "work_function_eV": {"r²SCAN+rVV10": 5.29}}, "SiOCH": {"is": "methylated amorphous SiO₂ (a model of SiOCH), with 2.8 Si–CH₃ and 1.4 OH per nm²", "note": "This is one patch of 1.5 nm² of one glass, whose sites differ from each other and from other patches'. It has strained small rings, and hollows about 5 Å deep. Its methyls are all on top, where a real low-k film also has them inside, and often pores.", "slab's_band_edges_from_the_vacuum_eV": {"r²SCAN+rVV10": {"highest_filled": -7.73, "lowest_empty": -1.43}, "HSE06-D3(BJ)": {"highest_filled": -8.57, "lowest_empty": -1.24}}}}, "precursor_on_the_clean_surfaces": {"O-covered Ru": {"cell": "1.01 nm², 68 atoms before the gas, 3×3 k-points and 540 eV", "whole_molecule": {"held_by": "9 bonds between its C and the face's Ru, 3 bonds between its Ru and the face's Ru and 3 bonds between its O and the face's Ru", "shortest_distances_Å": {"its C to the face's Ru": 2.17, "its Ru to the face's Ru": 2.72, "its O to the face's Ru": 2.14}, "its_most_stretched_bond": "C–O, by 8%", "bader_charge_of_the_bound_molecule_e": -1.21, "binding_energy_eV": {"r²SCAN+rVV10": -3.73, "rev-vdW-DF2": -3.09, "optB88-vdW": -2.82, "spread": "0.91 eV (24%)"}, "vibrations": "calculated", "desorption": {"log10_prefactor_per_second_at_250_C": 21.8, "log10_rate_constant_per_second": {"r²SCAN+rVV10": [-22.3, -13.9, -8.2], "rev-vdW-DF2": [-14.7, -7.7, -3.0], "optB88-vdW": [-11.5, -5.1, -0.8], "spread": [10.8, 8.8, 7.4]}}}, "fastest_reaction_by_r²SCAN+rVV10_at_250_C": {"equation": "Ru(dmbd)(CO)₃ → Ru(dmbd)(CO)₂* + CO*", "doubts": ["Some of these results are doubtful; see the notes after them."], "sort": "scission of its Ru–CO bond", "lengths_at_its_top_Å": {"Ru–C, parting": 2.11}, "bader_charge_of_the_gas's_atoms_at_its_end_e": -0.85, "barrier_eV": {"r²SCAN+rVV10": 0.5, "rev-vdW-DF2": 0.36, "optB88-vdW": 0.28, "spread": "0.22 eV (44%)"}, "top_eV": {"r²SCAN+rVV10": -3.23, "rev-vdW-DF2": -2.73, "optB88-vdW": -2.54, "spread": "0.69 eV (21%)"}, "reaction_energy_eV": {"r²SCAN+rVV10": -3.82, "rev-vdW-DF2": -3.22, "optB88-vdW": -3.06, "spread": "0.76 eV (20%)"}, "vibrations": "calculated", "log10_prefactor_per_second_at_250_C": 13.1, "notes_on_the_results": {"doubts": ["By r²SCAN+rVV10 at 250 °C its product mostly falls back, so its rate rests on the assumed further step, and would be higher if that is quicker, as when its parts move apart on the metal or one of them desorbs."]}}, "log10_rate_of_the_fastest_reaction_per_site_per_second": {"r²SCAN+rVV10": [1.6, 1.4, 1.3], "rev-vdW-DF2": [2.1, 1.8, 1.6], "optB88-vdW": [3.4, 2.9, 2.6], "spread": [1.8, 1.5, 1.3]}, "other_reactions": [{"equation": "Ru(dmbd)(CO)₃ → C₉H₉O₃Ru* + H*, by C–H scission, on the face's metal atoms", "r²SCAN+rVV10": {"top_eV": -1.94, "reaction_energy_eV": -2.38}}]}, "SiOCH": {"cell": "1.45 nm², 109 atoms before the gas, 1×1 k-points and 540 eV", "whole_molecule": {"held_by": "1 hydrogen bond between its O and the face's H", "shortest_distances_Å": {"its O to the face's H": 2.14}, "bader_charge_of_the_bound_molecule_e": 0.0, "binding_energy_eV": {"r²SCAN+rVV10": -0.69, "rev-vdW-DF2": -0.59, "optB88-vdW": -0.89, "HSE06-D3(BJ)": -0.77, "ωB97M-V": -0.72, "spread": "0.30 eV (43%)"}, "vibrations": "calculated", "desorption": {"log10_rate_constant_per_second": {"r²SCAN+rVV10": [11.8, "at once", "at once"], "rev-vdW-DF2": [12.9, "at once", "at once"], "optB88-vdW": [9.3, 11.1, 12.3], "HSE06-D3(BJ)": [10.8, 12.3, "at once"], "ωB97M-V": [11.3, 12.7, "at once"], "spread": [3.6, null, null]}}}, "fastest_reaction_by_r²SCAN+rVV10_at_250_C": {"equation": "O–H* + Ru(dmbd)(CO)₃ → O–Ru(CO)₃(dmbd·H)*", "doubts": ["Some of these results are doubtful; see the notes after them."], "sort": "addition of the face's O–H to its dmbd ligand and its Ru", "lengths_at_its_top_Å": {"O–H, parting": 1.56, "H–C, forming": 1.22, "Ru–O, forming": 2.97}, "bader_charge_of_the_gas's_atoms_at_its_end_e": 0.7, "barrier_eV": {"r²SCAN+rVV10": 1.22, "rev-vdW-DF2": 1.19, "optB88-vdW": 1.19, "HSE06-D3(BJ)": 1.28, "ωB97M-V": 1.23, "spread": "0.09 eV (7%)"}, "top_eV": {"r²SCAN+rVV10": 0.53, "rev-vdW-DF2": 0.6, "optB88-vdW": 0.3, "HSE06-D3(BJ)": 0.51, "ωB97M-V": 0.5, "spread": "0.30 eV (57%)"}, "reaction_energy_eV": {"r²SCAN+rVV10": -0.7, "rev-vdW-DF2": -0.55, "optB88-vdW": -0.91, "HSE06-D3(BJ)": -0.66, "ωB97M-V": -0.73, "spread": "0.36 eV (51%)"}, "vibrations": "calculated", "log10_prefactor_per_second_at_250_C": 12.1, "notes_on_the_results": {"doubts": ["By r²SCAN+rVV10 at 250 °C its product mostly falls back, so its rate rests on the assumed further step, and would be higher if that is quicker.", "A path with a saddle 0.34 eV lower was passed over, for its poorer product or its other stages."]}}, "log10_rate_of_the_fastest_reaction_per_site_per_second": {"r²SCAN+rVV10": [-9.1, -9.5, -9.6], "rev-vdW-DF2": [-10.1, -10.9, -9.9], "optB88-vdW": [-6.3, -7.4, -7.6], "HSE06-D3(BJ)": [-9.0, -9.9, -9.7], "ωB97M-V": [-8.7, -9.1, -9.5], "spread": [3.8, 3.5, 2.3]}, "other_reactions": [{"equation": "Ru(dmbd)(CO)₃ → Ru(dmbd)(CO)₂* + CO", "r²SCAN+rVV10": {"top_eV": 0.94, "reaction_energy_with_the_by_product_in_the_gas_eV": 1.06}}]}}, "co_reactant_on_the_clean_surface": {"O-covered Ru": {"cell": "1.01 nm², 68 atoms before the gas, 3×3 k-points and 540 eV", "whole_molecule": {"held_by": "2 bonds between its H and the face's Ru", "shortest_distances_Å": {"its H to the face's Ru": 1.75}, "its_most_stretched_bond": "H–H, by 18%", "bader_charge_of_the_bound_molecule_e": -0.02, "binding_energy_eV": {"r²SCAN+rVV10": -0.7, "rev-vdW-DF2": -0.54, "optB88-vdW": -0.46, "spread": "0.24 eV (34%)"}, "vibrations": "calculated", "desorption": {"log10_prefactor_per_second_at_250_C": 14.8, "log10_rate_constant_per_second": {"r²SCAN+rVV10": [7.3, 8.7, 9.7], "rev-vdW-DF2": [9.2, 10.3, 11.0], "optB88-vdW": [10.1, 11.0, 11.6], "spread": [2.8, 2.3, 1.9]}}}, "fastest_reaction_by_r²SCAN+rVV10_at_250_C": {"equation": "H₂ → H* + H*, on the face's metal atoms", "doubts": ["Some of these results are doubtful; see the notes after them."], "sort": "scission of its H–H bond on the face's metal atoms", "lengths_at_its_top_Å": {"H–H, parting": 1.23}, "bader_charge_of_the_gas's_atoms_at_its_end_e": -0.46, "barrier_eV": {"r²SCAN+rVV10": 0.09, "rev-vdW-DF2": 0.1, "optB88-vdW": 0.14, "spread": "0.05 eV"}, "top_eV": {"r²SCAN+rVV10": -0.61, "rev-vdW-DF2": -0.44, "optB88-vdW": -0.32, "spread": "0.29 eV (48%)"}, "reaction_energy_eV": {"r²SCAN+rVV10": -0.86, "rev-vdW-DF2": -0.68, "optB88-vdW": -0.55, "spread": "0.31 eV (36%)"}, "vibrations": "calculated", "log10_prefactor_per_second_at_250_C": 12.9, "notes_on_the_results": {"doubts": ["By r²SCAN+rVV10 at 250 °C its H could return within a second, so its rate holds only if that H is carried off.", "Its reaction energy is that of a lower form of the product, to which no way was calculated."]}}, "log10_rate_of_the_fastest_reaction_per_site_per_second": {"r²SCAN+rVV10": [6.3, 6.2, 6.2], "rev-vdW-DF2": [6.3, 6.2, 6.2], "optB88-vdW": [6.2, 6.2, 6.1], "spread": [0.1, 0.0, 0.1]}, "other_reactions": [{"equation": "H₂ → H* + H*, with one H going to the face's O", "doubts": ["Some of these results are doubtful; see the notes after them."], "r²SCAN+rVV10": {"top_eV": 0.56, "reaction_energy_eV": -0.44}, "notes_on_the_results": {"doubts": ["At 250 °C its product mostly falls back.", "Its reaction energy is that of a lower form of the product, to which no way was calculated."]}}]}}, "co_reactant_on_what_the_precursor_leaves_at_250_C": {"SiOCH": {"the_fragment": "It's the product of O–H* + Ru(dmbd)(CO)₃ → O–Ru(CO)₃(dmbd·H)*. The fragment is taken as given. By r²SCAN+rVV10 at 250 °C and 10 Pa it forms at 10^-7.8 s⁻¹ for each site, and falls back at 10^1.6 s⁻¹. ·H₂ marks a ligand that has taken up two hydrogens. An atom that is called the face's may be the fragment's.", "cell": "1.45 nm², 132 atoms before the gas, 1×1 k-points and 540 eV", "whole_molecule": {"held_by": "no bond or hydrogen bond, going by distances", "shortest_distances_Å": {"its H to the face's O": 2.68}, "bader_charge_of_the_bound_molecule_e": 0.0, "binding_energy_eV": {"r²SCAN+rVV10": -0.07, "rev-vdW-DF2": -0.08, "optB88-vdW": -0.1, "HSE06-D3(BJ)": -0.08, "ωB97M-V": -0.08, "spread": "0.03 eV"}, "vibrations": "calculated", "desorption": {"log10_prefactor_per_second_at_250_C": 12.6, "log10_rate_constant_per_second": {"r²SCAN+rVV10": [12.8, 12.8, 12.7], "rev-vdW-DF2": [12.7, 12.7, 12.7], "optB88-vdW": [12.4, 12.5, 12.5], "HSE06-D3(BJ)": [12.7, 12.7, 12.6], "ωB97M-V": [12.7, 12.7, 12.7], "spread": [0.4, 0.3, 0.2]}}}, "fastest_reaction_by_r²SCAN+rVV10_at_250_C": {"equation": "Ru(CO)₃(dmbd·H)* + H₂ → RuH(CO)₃* + dmbd·H₂", "doubts": ["Some of these results are doubtful; see the notes after them."], "sort": "transfer of its hydrogen to the fragment's dmbd·H", "lengths_at_its_top_Å": {"H–H, parting": 1.06, "H–C, forming": 1.55, "Ru–H, forming": 1.7}, "barrier_eV": {"r²SCAN+rVV10": 1.05, "rev-vdW-DF2": 1.06, "optB88-vdW": 1.09, "HSE06-D3(BJ)": 0.91, "ωB97M-V": 1.07, "spread": "0.18 eV (17%)"}, "top_eV": {"r²SCAN+rVV10": 0.98, "rev-vdW-DF2": 0.98, "optB88-vdW": 0.98, "HSE06-D3(BJ)": 0.82, "ωB97M-V": 0.99, "spread": "0.17 eV (17%)"}, "reaction_energy_with_the_by_product_in_the_gas_eV": {"r²SCAN+rVV10": 0.89, "rev-vdW-DF2": 0.85, "optB88-vdW": 1.04, "HSE06-D3(BJ)": 0.66, "ωB97M-V": 0.86, "spread": "0.38 eV (43%)"}, "the_same_with_the_product_settled_to_a_lower_form_which_the_rates_do_not_use_eV": {"r²SCAN+rVV10": 0.75, "rev-vdW-DF2": 0.75, "optB88-vdW": 0.87, "HSE06-D3(BJ)": 0.5, "ωB97M-V": 0.71, "spread": "0.37 eV (49%)"}, "desorption_barrier_of_the_by_product_eV": {"r²SCAN+rVV10": 0.79, "rev-vdW-DF2": 0.71, "optB88-vdW": 0.96, "HSE06-D3(BJ)": 0.74, "ωB97M-V": 0.87, "spread": "0.25 eV (32%)"}, "vibrations": "calculated", "log10_prefactor_per_second_at_250_C": 11.5, "notes_on_the_results": {"doubts": ["A stretch of its way has no located saddle, and a higher one may lie there."]}}, "log10_rate_of_the_fastest_reaction_per_site_per_second": {"r²SCAN+rVV10": [-7.3, -4.9, -3.1], "rev-vdW-DF2": [-7.3, -4.8, -2.8], "optB88-vdW": [-6.9, -4.2, -2.4], "HSE06-D3(BJ)": [-5.4, -3.5, -2.1], "ωB97M-V": [-5.7, -3.1, -1.3], "spread": [1.9, 1.8, 1.8]}, "other_reactions": [{"equation": "Ru(CO)₃(dmbd·H)* + H₂ → RuH(CO)₃(dmbd·H)* + H*, with that H on an atom that held the fragment", "r²SCAN+rVV10": {"top_eV": 1.14, "reaction_energy_eV": 0.38}, "notes_on_the_results": {"doubts": ["At 250 °C its product mostly falls back."]}}, {"equation": "Ru(CO)₃(dmbd·H)* + H₂ → Ru(CO)₂(dmbd·H)(H₂)* + CO", "doubts": ["Some of these results are doubtful; see the notes after them."], "r²SCAN+rVV10": {"top_eV": 1.34, "reaction_energy_with_the_by_product_in_the_gas_eV": 1.06}, "notes_on_the_results": {"doubts": ["Its saddle is very loose, or another motion's."]}}]}}, "comparison": {"about": "These are calculated steps on ideal slabs, and no forecast of whether or where a film grows, even where the methods agree. A rule that we built on such steps called 22 of 50 published cases of selective deposition rightly (44%), where always saying “no selectivity” gets 25. What follows comes from the same states as the rates above. The precursor's uptake is how often an empty site gains it for at least a second. Where the bound molecule stays that long, every collision is assumed to count, less any that a calculated saddle before that state turns back. Otherwise it's the collisions times the chance of its likeliest reaction that leaves its central atom there. It has a range where a product can fall back or carry that atom off, or where the whole molecule, if it ignored its neighbours, would fill most sites but leaves within a second, as the further step that uses that state up takes a second or no time. Where r²SCAN+rVV10 has a by-product leave within that second, its calculated exit is the further step, and gives no range.", "log10_of_the_precursor's_uptake_on_O-covered Ru_over_that_on_SiOCH": {"r²SCAN+rVV10": [13.3, "12.0 to 13.6", "11.1 to 13.7"], "rev-vdW-DF2": [14.3, "12.6 to 15.0", "11.6 to 14.0"], "optB88-vdW": [10.5, "9.7 to 11.5", "9.2 to 11.7"], "spread": [3.8, 3.5, 2.4]}, "at_250_C": "By r²SCAN+rVV10, on O-covered Ru the precursor binds by 3.7 eV and stays, and is assumed to be taken up at every collision, which is an upper limit, as any barrier on its way in is left out. On SiOCH the precursor is taken up by reacting (O–H* + Ru(dmbd)(CO)₃ → O–Ru(CO)₃(dmbd·H)*), at about 10^-9 s⁻¹, or at about 10^-8 s⁻¹ if that product, which can fall back, is used up at once. On SiOCH that reaction may have an easier way than the one that is given, so the rate may be too low. Its calculated uptake is at least tenfold faster on O-covered Ru by all 3 methods."}}